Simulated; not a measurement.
{"formula": "LaY2Te4", "space_group": "Cmcm", "property": "electric field gradients and quadrupole couplings", "method": {"name": "r²SCAN+rVV10", "program": "dft", "known_error": "In our tests on 74 crystals, 83 quadrupole couplings of various elements lay typically 10% from the measured ones, and within 25% four times in five, though small ones can be far off."}, "notes": ["The gradients are for atoms at rest. Vzz is the tensor's principal value of largest size. A coupling is the size of eQVzz/h, for the isotope's tabulated quadrupole moment Q (Stone, IAEA, INDC(NDS)-0833, 2021). A site's number counts its element's sites in the structure's order.", "Spin–orbit coupling is left out, which can move the gradients at and beside Te. In our tests it moved some heavy elements' by next to nothing, and Bi's in Bi₂Se₃ by over half."], "caution": "Some of these results are doubtful; see the notes after them.", "structure": {"cell": {"a": 4.342, "b": 14.316, "c": 14.895}, "sites": [["La", "4c", 0, 0.121, 0.25], ["Y", "8f", 0, 0.3683, 0.0654], ["Te", "4a", 0, 0, 0], ["Te", "4c", 0, 0.4547, 0.25], ["Te", "8f", 0, 0.2736, 0.6205]], "relaxed_in": "r²SCAN+rVV10", "starting_structure": "a calculated one from the Alexandria database"}, "values": {"sites": {"La": {"Vzz_1e21_V_per_m2": 11.6, "asymmetry": 0.87, "Vzz_axis": "along c", "isotope": "139La", "quadrupole_coupling_size_MHz": 57.6, "highest_NQR_line_MHz": 11.3}, "Y": {"Vzz_1e21_V_per_m2": -1.13, "asymmetry": 0.15}, "Te1": {"Vzz_1e21_V_per_m2": 2.6, "asymmetry": 0.54}, "Te2": {"Vzz_1e21_V_per_m2": 3.18, "asymmetry": 0.37}, "Te3": {"Vzz_1e21_V_per_m2": -5.88, "asymmetry": 0.02}}}, "ground_state": {"method": "r²SCAN+rVV10", "program": "dft", "energy_above_hull_meV_per_atom": 20, "magnetic_order": "none"}, "notes_on_the_results": {"notes": ["At Y, Te1, Te2 and Te3, a coarser mesh of k-points may change the gradient by up to a quarter, or by 0.04 × 10²¹ V/m² where it is small.", "Where the asymmetry is near 1, Vzz's sign and axis say little."]}, "run_times": {"this_property": ["r²SCAN+rVV10 single point with electric field gradients, 2 runs (14 atoms): 20 s (192 k-points) and 27 s (450 k-points) on 16 vCPUs (AMD EPYC)."]}}